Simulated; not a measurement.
{"formula": "Na3FeO3", "space_group": "Cc", "property": "magnetocrystalline anisotropy and orbital moments", "method": {"name": "r²SCAN with spin–orbit coupling, in the projected form, by second variation, without the spins' canting", "program": "dft", "known_error": "On insulators with first-row d³ or high-spin d⁵ ions in our tests, it missed the measured anisotropy by up to 0.35 meV per magnetic atom. On eight of those in the DFT code, second variation missed by up to 0.13 meV, which was half of that crystal's measured value, and gave the wrong sign for one with a tiny anisotropy. r²SCAN has no unique form for spins that can tilt. On 60 random magnets with small cells, in the DFT code but with older PAW data and coarser k-meshes, the spin–orbit part in its multicollinear form, which we trust less, differed from the projected form's by a median of 21%, and had the other sign for 6."}, "notes": ["The anisotropy is for 0 K, and includes the dipolar energy. We haven't tested the orbital moments against measurements.", "The remaining notes are on the crystal's structure and ground state.", "A real form can lie above another if it is made at high pressure or temperature. DFT can also misrank two forms, as r²SCAN puts rutile above anatase, and hcp Co above bcc.", "In our tests on oxides, the gap in r²SCAN with a U missed measured ones by 0.5 eV on average, and was about as often too wide as too narrow.", "r²SCAN+U can choose the wrong magnetic order, or give one to a crystal that really has none."], "caution": "Some of these results are doubtful; see the notes after them.", "structure": {"cell": {"a": 13.175, "b": 10.675, "c": 6.1, "beta": 116.8}, "sites": [["Na", "4a", 0, 0.0248, 0], ["Na", "4a", 0.0176, 0.4777, 0.4135], ["Na", "4a", 0.1231, 0.2899, 0.881], ["Na", "4a", 0.2524, 0.0444, 0.9303], ["Na", "4a", 0.2616, 0.4727, 0.6589], ["Na", "4a", 0.3627, 0.2361, 0.3667], ["Fe", "4a", 0.1334, 0.2383, 0.3487], ["Fe", "4a", 0.3881, 0.2632, 0.9256], ["O", "4a", 0.1417, 0.4022, 0.2495], ["O", "4a", 0.1804, 0.1258, 0.1767], ["O", "4a", 0.2339, 0.2315, 0.69], ["O", "4a", 0.3851, 0.3991, 0.1103], ["O", "4a", 0.438, 0.1236, 0.128], ["O", "4a", 0.4802, 0.3041, 0.7692]], "relaxed_in": "r²SCAN+U (U = 2.5 eV on Fe)", "starting_structure": "a measured one from the Crystallography Open Database"}, "values": {"anisotropy_constant_MJ_per_m3": 0.034, "anisotropy_energy_meV_per_magnetic_atom": 0.02, "easy_axis": "b", "hard_axis": "[1 0 0.36]", "direction_is_clear_of_the_known_error": false, "orbital_moments_μB": {"spins along b": {"Fe1": 0.016, "Fe2": 0.015, "O1": 0.0}, "spins along [0.14 0 1]": {"Fe1": 0.016, "Fe2": 0.016, "O1": 0.002}}}, "ground_state": {"method": "r²SCAN+U", "program": "dft", "energy_above_hull_meV_per_atom": 7, "magnetic_order": "ferrimagnetic"}, "notes_on_the_results": {"notes": ["In the calculated order, spins are opposed in all of the Fe1–Fe2 pairs at 3.47 Å and in all at 3.61 Å. An element's sites are numbered as they come in the structure. The real crystal's pattern can be another.", "Spin–orbit coupling is added to the collinear state by second variation. In r²SCAN the spin moments within atomic spheres are Fe1 3.57, Fe2 −3.53, O1 0.23, O2 0.21, O4 −0.23, O5 −0.22 μB. This calculation leaves out the U, so its moments and gap differ from the ground state's. Without spin–orbit coupling, and on a rough k-mesh, the gap is about 2.3 eV.", "The easiest direction comes out as b. Spins along [0.14 0 1] cost 0.0202 meV per magnetic atom more, and along [1 0 0.36], the hardest, 0.0417. The barrier between the first two is K = 0.0338 MJ/m³. K is less than semilocal functionals usually miss by in an insulator, so which direction is easier isn't settled.", "In meV per magnetic atom, the energy along [0.14 0 1] less that along b is made of −0.0165 from spin–orbit coupling in second variation and +0.0366 from the dipolar fields between the atoms (without a sample's shape). Half the change in each element's spin–orbit energy is Na +0.0003, Fe −0.0035, O −0.0120. That splits what two elements cause together equally between them, and would add up to the first part if second order were exact.", "Orbital moments are means over a site's atoms, projected on orthogonalised (Löwdin) atomic orbitals, in second variation, and positive where parallel to the atom's spin.", "The dipolar part is summed over the spin density of the run without spin–orbit coupling. It leaves out each atom's field on itself, taking an atom to be all the points that lie nearest to it. With touching spheres as the atoms, it would be +0.0351 meV per magnetic atom, in place of +0.0366.", "In its projected form, r²SCAN sees the spin density only along the direction that is being tested, so a tilt of the spins away from that direction has no exchange field. Symmetry lets the spins cant when they lie along some of these directions. The projected form leaves out the energy of that canting, which can exceed the whole anisotropy, and reverse its sign. Second variation in the multicollinear form, which includes canting but can also give an ion a false anisotropy, above all one of spin ½, would make the whole energy along [0.14 0 1] less that along b +0.0313 meV per magnetic atom, in place of +0.0202.", "The finest k-mesh has 240 points, with a smearing of 0.05 eV. The directions are compared by their free energies at that smearing. The PAW data and the cutoff, of 594 eV, are the defaults of the DFT code.", "The remaining notes are on the crystal's structure and ground state.", "The crystal lies 7 meV per atom above another structure of this formula, a measured one (COD 1534968) in space group P2_1/c.", "Its opposed Fe moments are equal, as in an antiferromagnet, and it counts as ferrimagnetic only because no symmetry relates their sites."]}, "run_times": {"this_property": ["r²SCAN single point (28 atoms, 30 k-points, spin-polarised): 43 s on 8 vCPUs (Intel Xeon).", "NumPy and SciPy, dipolar sum over the spin density: 32 s on 8 vCPUs (Intel Xeon).", "r²SCAN single point with force-theorem magnetic anisotropy, continued from the converged state, 3 runs (28 atoms, 30 k-points, spin-polarised): from 3.2 min to 12 min (240-point k-mesh for the non-self-consistent bands) on 8 vCPUs (Intel Xeon), summing to 24 min.", "Together these used 3.4 vCPU-hours."]}}